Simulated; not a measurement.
{"formula": "Ag7In4Ga", "space_group": "C2/m", "property": "relaxed structure and formation energy", "method": {"name": "r²SCAN", "program": "dft", "known_error": "On alloys and other crystals with few anions or none in our tests, it missed measured formation enthalpies by 0.05 eV per atom and volumes by 1.5% on average. Its competing phases and elements may have used any of our builds. Put on one zero, their energies agreed within 0.13 meV per atom in nine of ten, but about one magnetic run in fifty ended in another state."}, "notes": ["A learned potential took the relaxation's first steps, and DFT finished it. No distortion of lower symmetry was looked for, except any that an order of spins or orbitals brings, so the crystal may be unstable against one.", "The hull is built from a list of measured and predicted phases of these elements, in the same method. Most of those were relaxed by a learned potential and then loosely by DFT, which in a few left the potential's cell as it was.", "In our tests the cohesive energies of 22 transition metals missed by 0.4 eV per atom on average, and a compound carries its elements' errors in proportion.", "The states at the Fermi level are averaged over about 0.1 eV.", "A label such as Ag1 counts that element's sites, in the structure's order.", "The formation energy is relative to fcc Ag, tetragonal In and α-Ga.", "Our list of phases has no other structure of this formula, so none was compared."], "structure": {"cell": {"a": 18.973, "b": 4.641, "c": 5.48, "beta": 102.28}, "sites": [["Ag", "2a", 0, 0, 0], ["Ag", "4i", 0.2152, 0, 0.8742], ["Ag", "4i", 0.2934, 0, 0.4447], ["Ag", "4i", 0.4537, 0, 0.6797], ["In", "4i", 0.1432, 0, 0.2977], ["In", "4i", 0.3872, 0, 0.1131], ["Ga", "2c", 0, 0, 0.5]], "relaxed_in": "r²SCAN", "before_relaxation": {"source": "a calculated one from the Alexandria database", "space_group": "C2/m", "cell": {"a": 19.244, "b": 4.793, "c": 5.44, "beta": 103.07}, "sites": [["Ag", "2a", 0, 0, 0], ["Ag", "4i", 0.2149, 0, 0.8764], ["Ag", "4i", 0.2927, 0, 0.4474], ["Ag", "4i", 0.4547, 0, 0.6851], ["In", "4i", 0.1425, 0, 0.308], ["In", "4i", 0.3866, 0, 0.1161], ["Ga", "2c", 0, 0, 0.5]]}}, "values": {"formation_energy_eV_per_atom": -0.008, "energy_above_hull_meV_per_atom": 45, "cohesive_energy_eV_per_atom": 2.72, "band_gap_eV": 0.0, "states_at_fermi_level_per_eV_per_atom": 0.24, "unenhanced_sommerfeld_coefficient_mJ_per_K2_per_mol_of_atoms": 0.56, "density_g_per_cm3": 9.05, "volume_Å3_per_atom": 19.64, "magnetic_order": "none", "dimensions_of_bonding": 3, "is_polar": false, "nearest_neighbours_Å": {"Ag–Ga": 2.74, "Ag–In": 2.79, "Ag–Ag": 2.87}, "neighbours": {"Ag1": "2 Ga at 2.74 Å, 6 In (2 at 2.86 and 4 at 3.30 Å) and 4 Ag at 2.93 Å", "Ag2": "6 Ag at 2.87 to 3.16 Å and 5 In at 2.93 to 3.25 Å", "Ag3": "4 In (1 at 2.79, 1 at 2.80 and 2 at 2.85 Å) and 7 Ag at 2.89 to 3.16 Å", "Ag4": "2 Ga at 2.74 Å, 4 Ag (1 at 2.90, 2 at 2.93 and 1 at 3.04 Å) and 5 In at 2.92 to 3.09 Å", "In1": "8 Ag at 2.79 to 3.16 Å, 1 Ga at 3.15 Å and 2 In at 3.20 Å", "In2": "9 Ag at 2.80 to 3.30 Å, 2 In at 3.20 Å and 2 Ga at 3.54 Å", "Ga": "6 Ag at 2.74 Å and 6 In (2 at 3.15 and 4 at 3.54 Å)"}, "lowest_mixture_of_other_formulas": [{"formula": "Ag3In", "space_group": "Pmmn", "share_of_atoms": 0.667, "formation_energy_eV_per_atom": -0.054, "structure_is_by_analogy": true}, {"formula": "AgIn2", "space_group": "Fm-3m", "share_of_atoms": 0.25, "formation_energy_eV_per_atom": -0.066, "structure_is_by_analogy": true}, {"formula": "Ga", "share_of_atoms": 0.083}], "energy_above_that_mixture_meV_per_atom": 45}, "notes_on_the_results": {"notes": ["The AgIn₂ in the mixture lies 19 meV per atom below a measured form, which is in space group I4/mcm (COD 1509415).", "No lower state came from starting with parallel spins."]}, "run_times": {"relaxation_and_ground_state": ["The learned potential PET-MAD, first guess at the structure, which DFT may not use (12 atoms): 7 s on 4 vCPUs (AMD EPYC).", "r²SCAN single point, 2 runs (12 atoms): 14 s (160 k-points, light settings) and 18 s (48 k-points, spin-polarised) on 4 vCPUs (Intel Xeon).", "r²SCAN single point, 3 runs (12 atoms): from 10 s (160 k-points, spin-polarised, light settings) to 20 s (405 k-points) on 16 vCPUs (Intel Xeon), summing to 42 s.", "r²SCAN relaxation, 2 runs (12 atoms): 26 s (160 k-points, 6 steps) and 36 s (405 k-points, 5 steps) on 16 vCPUs (Intel Xeon).", "r²SCAN single point with band energies (12 atoms, 196 k-points, bands at 282 k-points): 26 s on 16 vCPUs (Intel Xeon).", "Together these used 37 vCPU-minutes."]}}